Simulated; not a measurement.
{"formula": "ScBeB4", "space_group": "Pbam", "property": "electric field gradients and quadrupole couplings", "method": {"name": "r²SCAN", "program": "dft", "known_error": "In our tests on 74 crystals, 83 quadrupole couplings of various elements lay typically 10% from the measured ones, and within 25% four times in five, though small ones can be far off."}, "notes": ["The gradients are for atoms at rest. Vzz is the tensor's principal value of largest size. A coupling is the size of eQVzz/h, for the isotope's tabulated quadrupole moment Q (Stone, IAEA, INDC(NDS)-0833, 2021). A site's number counts its element's sites in the structure's order."], "caution": "Some of these results are doubtful; see the notes after them.", "values": {"sites": {"Sc": {"Vzz_1e21_V_per_m2": -0.68, "asymmetry": 0.02, "isotope": "45Sc", "quadrupole_coupling_size_MHz": 3.6, "highest_NQR_line_MHz": 0.771}, "Be": {"Vzz_1e21_V_per_m2": -0.04, "asymmetry": 0.61, "isotope": "9Be", "quadrupole_coupling_size_MHz": 0.057, "highest_NQR_line_MHz": 0.03}, "B1": {"Vzz_1e21_V_per_m2": 1.4, "asymmetry": 0.47, "Vzz_axis": "along c", "isotope": "11B", "quadrupole_coupling_size_MHz": 1.37, "highest_NQR_line_MHz": 0.712}, "B2": {"Vzz_1e21_V_per_m2": 1.91, "asymmetry": 0.11, "Vzz_axis": "along c", "isotope": "11B", "quadrupole_coupling_size_MHz": 1.88, "highest_NQR_line_MHz": 0.94}, "B3": {"Vzz_1e21_V_per_m2": 1.49, "asymmetry": 0.4, "Vzz_axis": "along c", "isotope": "11B", "quadrupole_coupling_size_MHz": 1.47, "highest_NQR_line_MHz": 0.753}, "B4": {"Vzz_1e21_V_per_m2": 1.23, "asymmetry": 0.46, "Vzz_axis": "along c", "isotope": "11B", "quadrupole_coupling_size_MHz": 1.21, "highest_NQR_line_MHz": 0.627}}}, "structure": {"cell": {"a": 5.736, "b": 11.094, "c": 3.197}, "sites": [["Sc", "4g", 0.1271, 0.1509, 0], ["Be", "4g", 0.1332, 0.4137, 0], ["B", "4h", 0.0244, 0.6933, 0.5], ["B", "4h", 0.1135, 0.5473, 0.5], ["B", "4h", 0.1345, 0.9683, 0.5], ["B", "4h", 0.2119, 0.814, 0.5]], "relaxed_in": "r²SCAN", "starting_structure": "a calculated one from the Open Quantum Materials Database"}, "ground_state": {"method": "r²SCAN", "program": "dft", "energy_above_hull_meV_per_atom": 0, "magnetic_order": "none"}, "notes_on_the_results": {"notes": ["By Löwdin's projections, B1's p orbital along the axis of Vzz holds 0.79 electrons, and the two across it 0.90 each on average; B2's p orbital along the axis of Vzz holds 0.74 electrons, and the two across it 0.91 each on average; B3's p orbital along the axis of Vzz holds 0.78 electrons, and the two across it 0.91 each on average. These counts move charge from anions to cations, so they compare only between sites with like neighbours, and to about 0.03 electron. In our tests an imbalance of under 0.2 electron followed the gradient poorly.", "At Sc and Be, a coarser mesh of k-points may change the gradient by up to a quarter, or by 0.04 × 10²¹ V/m² where it is small."]}, "run_times": {"this_property": ["r²SCAN single point with electric field gradients, 2 runs (24 atoms): 10 s (462 k-points) and 14 s (896 k-points) on 16 vCPUs (Intel Xeon).", "r²SCAN single point (24 atoms, 462 k-points): 6 s on 16 vCPUs (AMD EPYC).", "Together these used 8.0 vCPU-minutes."]}}